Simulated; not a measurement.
{"formula": "ScHf2TiP4", "space_group": "P2/m", "property": "Bader charges", "method": {"name": "r²SCAN, with Bader's analysis of the density", "program": "our DFT code", "known_error": "In our tests on over 100 crystals, our DFT code's and VASP's mean charges of an element differed by 0.01 e in the median, and by about 0.3 e at most, in perchlorates, where our DFT code's match a calculation with all the electrons."}, "notes": ["A Bader charge is not an oxidation state: in a salt it's usually smaller, and in an alloy it also counts how the atoms share the space.", "Our own script averages the atoms' charges, and gives any maximum of the density on a bond between two like atoms of a non-metal or metalloid to those atoms.", "Electrons between the atoms, as in an electride, count as an atom's unless the density has a maximum there.", "The values leave out spin–orbit coupling."], "caution": "The crystal's structure or ground state is in some doubt; see the notes after the results.", "values": {"mean_charges_e": {"Sc": 1.64, "Hf": 1.85, "Ti": 1.53, "P": -1.72}, "mean_basin_volumes_Å3": {"Sc": 10.2, "Hf": 13.1, "Ti": 10.3, "P": 23.3}}, "structure": {"cell": {"a": 6.35, "b": 3.674, "c": 6.363, "beta": 109.39}, "sites": [["Sc", "1a", 0, 0, 0], ["Hf", "1e", 0.5, 0.5, 0], ["Hf", "1g", 0.5, 0, 0.5], ["Ti", "1f", 0, 0.5, 0.5], ["P", "2m", 0.2441, 0, 0.7435], ["P", "2n", 0.2476, 0.5, 0.2539]], "relaxed_in": "r²SCAN", "starting_structure": "a calculated one from the Alexandria database"}, "ground_state": {"method": "r²SCAN", "program": "our DFT code", "energy_above_hull_meV_per_atom": 61, "magnetic_order": "antiferromagnetic"}, "notes_on_the_results": {"notes": ["The remaining notes are on the crystal's structure and ground state.", "Only some starts reach its moments, and DFT often gives such a metal moments that the real one lacks, so this one's may not be real."]}, "run_times": {"this_property": ["Our DFT code, r²SCAN single point with Bader charges (16 atoms, 300 k-points, spin-polarised): 89 s on 16 vCPUs (AMD EPYC)."]}}